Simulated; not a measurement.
{"formula": "Fr2VCl6", "space_group": "I4/mmm", "property": "lattice thermal conductivity", "of": {"temperature_K": 300}, "method": {"name": "the phonons' Boltzmann equation with three-phonon, four-phonon and isotope scattering but none by spins, and wave-like tunnelling between branches, on forces from r²SCAN+U+rVV10", "program": "The DFT code, phono3py 4.13 and FourPhonon 1.3, with our own scripts for the force constants"}, "notes": ["The crystal is taken as perfectly ordered, and any mixing of its elements on one kind of site, as in a solid solution, would usually lower the conductivity, and greatly if their masses differ widely.", "The conductivity is a mean over directions, for the perfect lattice as it is at 0 K, whether or not that survives to this temperature.", "The force constants were fitted to the forces in 86 randomly displaced supercells, with Born charges found by perturbation theory with PBEsol+U, on the crystal as relaxed in that, with a U of 2.4 eV on V.", "The strongest bonds set the cubic forces' share, which says little of a loosely held atom.", "The carriers' medians are weighted by the heat that each mode carries, and that of the free path needn't be the product of the other two. These medians follow whichever modes still carry the heat, so more scattering can raise them.", "Branches are counted from the lowest at each wavevector.", "The phonons' mesh has 1,134 wavevectors, and a listed mode's share of the heat is that of all its equivalent wavevectors together. The modes nearest Γ also stand for the longer waves that the mesh misses, so their shares, and those of the lowest frequencies, depend on the mesh. The four-phonon rates are sampled at random, so the lifetime and share of a mode that is scattered mostly that way can be far off.", "Tunnelling between branches is in the conductivity, and is left out of the shares of the heat and of the medians.", "An element's sites are numbered in the order in which the structure lists them.", "The heat capacity and the diffusivity too are the vibrations' alone.", "Fr is taken as one isotope, and the defects that radioactive decay leaves in a real crystal, which lower its conductivity, are left out.", "Wavevectors q are in the reciprocal axes of the conventional cell.", "The vibrations are calculated without spin–orbit coupling, which can shift them with such heavy atoms.", "The remaining notes are on the crystal's structure and ground state.", "Nearly all the compounds of Fr from which the hull is built are copies of like elements' compounds, so a missing competing phase is likelier than usual.", "In our tests on five chlorides and bromides, the gap in r²SCAN with a U was up to 1.5 eV too narrow.", "r²SCAN+U+rVV10 can choose the wrong magnetic order, or give one to a crystal that really has none.", "A U can give moments to a compound with one d electron that really has none, as it does the metal SrVO₃, and VO₂, whose ions really pair.", "With a U, an order of the d orbitals can distort a crystal far more than it really does."], "caution": "Some of these results are doubtful; see the notes after them.", "values": {"conductivity_W_per_m_K": 0.96, "conductivity_by_axis_W_per_m_K": {"a": 0.99, "b": 0.99, "c": 0.89}, "isotopically_pure_conductivity_W_per_m_K": 0.97, "conductivity_in_100_nm_grains_W_per_m_K": 0.75, "conductivity_by_axis_within_one_100_nm_grain_W_per_m_K": {"a": 0.77, "b": 0.77, "c": 0.71}, "frequency_below_which_heat_is_carried_in_100_nm_grains_cm-1": {"50%": 26, "90%": 52}, "percent_of_heat_by_the_lowest_three_branches_in_100_nm_grains": 87, "lattice_thermal_diffusivity_mm2_per_s": 0.74, "isochoric_heat_capacity_MJ_per_m3_K": 1.3, "heat_carriers": {"median_free_path_nm": 22, "median_speed_km_per_s": 1.4, "median_lifetime_ps": 14, "percent_of_heat_capacity_that_carries_half_the_heat": 1.5}, "frequency_below_which_heat_is_carried_cm-1": {"50%": 25, "90%": 42}, "percent_of_heat_by_frequency_cm-1": {"0 to 25": 51, "25 to 50": 41, "50 to 75": 2, "75 to 100": 1, "100 to 125": 0, "125 to 150": 0, "150 to 175": 0, "175 to 200": 1, "200 to 225": 2, "over 225": 3}, "percent_of_heat_by_branch": {"1": 28, "2": 29, "3": 33, "4": 0, "5": 0, "6": 2, "7 to 27": 7}, "modes_that_carry_the_most_heat": [{"branch": 3, "at": "q = (1/9, 0, 0)", "equivalent_wavevectors": 4, "frequency_cm-1": 13, "speed_km_per_s": 2.4, "lifetime_ps": 72, "percent_of_heat": 4.9}, {"branch": 3, "at": "q = (1/9, 0, 1/7)", "equivalent_wavevectors": 8, "frequency_cm-1": 17, "speed_km_per_s": 2.5, "lifetime_ps": 35, "percent_of_heat": 4.1}, {"branch": 3, "at": "q = (1/9, 1/9, 0)", "equivalent_wavevectors": 4, "frequency_cm-1": 16, "speed_km_per_s": 2.2, "lifetime_ps": 59, "percent_of_heat": 2.8}, {"branch": 3, "at": "q = (0, 0, 1/7)", "equivalent_wavevectors": 2, "frequency_cm-1": 9, "speed_km_per_s": 2.1, "lifetime_ps": 97, "percent_of_heat": 2.1}, {"branch": 3, "at": "q = (2/9, 1/9, 1/7)", "equivalent_wavevectors": 16, "frequency_cm-1": 29, "speed_km_per_s": 2.2, "lifetime_ps": 15, "percent_of_heat": 2.0}, {"branch": 3, "at": "q = (1/9, 1/9, 1/7)", "equivalent_wavevectors": 8, "frequency_cm-1": 20, "speed_km_per_s": 2.3, "lifetime_ps": 20, "percent_of_heat": 1.8}, {"branch": 3, "at": "q = (2/9, 1/9, 0)", "equivalent_wavevectors": 8, "frequency_cm-1": 26, "speed_km_per_s": 2.1, "lifetime_ps": 24, "percent_of_heat": 1.7}, {"branch": 3, "at": "q = (2/9, 1/9, 2/7)", "equivalent_wavevectors": 16, "frequency_cm-1": 34, "speed_km_per_s": 2.0, "lifetime_ps": 13, "percent_of_heat": 1.4}], "heat_capacity_weighted_anharmonic_linewidth_percent_of_frequency": 6.5, "cubic_forces_at_classical_thermal_displacements_percent_of_harmonic": 25, "four_phonon_percent_of_heat_carrying_phonons_scattering": 17, "tunnelling_percent_of_conductivity": 8}, "structure": {"cell": {"a": 7.224, "c": 10.401}, "sites": [["Fr", "4d", 0, 0.5, 0.25], ["V", "2a", 0, 0, 0], ["Cl", "4e", 0, 0, 0.2252], ["Cl", "8h", 0.2268, 0.2268, 0]], "relaxed_in": "r²SCAN+U+rVV10 (U = 1 eV on V)", "starting_structure": "a guess, made by putting other elements into another crystal's structure, with its cell estimated from like compounds, by learned potentials and a fit to DFT's volumes"}, "ground_state": {"method": "r²SCAN+U+rVV10", "program": "dft", "energy_above_hull_meV_per_atom": 0, "magnetic_order": "ferromagnetic", "kind_of_order_is_decided_in_this_method": false}, "notes_on_the_results": {"notes": ["The forces are those of the ferromagnetic state that was calculated, at 0 K. Its spins or orbitals then have less symmetry than the crystal, so the fit averages the force constants over their domains, and misses the harmonic forces by 6.7%. Heat that the spins carry is left out, and so is their scattering of phonons. That scattering would lower the lattice's part, above all where the spins are disordered. In our test at 300 K, MnF₂, MnO and MnTe, and NiO and Fe₂O₃ with a U, came out at 0.7 to 1.4 times their measured conductivities, but Cr₂O₃ at 3.4 times.", "The conductivity would be 21% higher without four-phonon scattering, and 1% lower in the relaxation-time approximation.", "Our own correction for the longest sound waves, which phono3py's mesh samples poorly, gives 9% of the conductivity.", "The grains' walls are taken to scatter every phonon. The conductivity in grains includes 0.08 W/(m K) of tunnelling, which was calculated again with the walls' scattering added to the modes' widths. The values by axis within one grain include tunnelling.", "Tunnelling isn't calculated again for the mean values without four-phonon scattering and with one isotope of each element, but is held at 0.08 W/(m K).", "By the fitted force constants, the lowest optical mode at Γ is 45 cm⁻¹, moving the atoms mostly along c, with 99% of its kinetic energy on Fr; and the lowest mode of the waves that double the cell, at q = (1/2, 0, 1/2), is 25 cm⁻¹, moving the atoms mostly perpendicular to c, with 66% of its kinetic energy on Fr and 26% on Cl (16% on Cl2 and 10% on Cl1). Under 40 cm⁻¹ the fit can be off by tens of cm⁻¹, and can hide a weak instability. A mode can be low because its atoms are heavy, so these shares needn't show which atom is held most loosely.", "At 300 K its phonons are strongly damped. Heat then also shifts their frequencies, which is left out, and can change the value by a third or more.", "A separate calculation of its harmonic spectrum, by frozen waves, found no imaginary mode at its own wavevectors.", "The remaining notes are on the crystal's structure and ground state.", "The crystal's relaxation began in space group Fm-3m with 9 atoms in the primitive cell, and didn't keep that symmetry.", "The magnetic order is undecided, since the lowest states are too close to rank with confidence. The spins lie 7.2 Å or more apart and hardly couple, so they would be paramagnetic at all but the lowest temperatures.", "The gap depends on the order: in r²SCAN+U+rVV10 and on the same k-points, another state, with opposed spins and no net moment, has a gap that is 0.20 eV wider."], "on_the_method": {"known_error": "In our test of r²SCAN near 300 K on 7 crystals with such strongly damped phonons, it was typically a factor of 1.4 from the measured value, and mostly too low. None of those was a metal or a magnet, or held hydrogen."}}, "run_times": {"this_property": ["Drawing of randomly displaced supercells: 2 s on 4 vCPUs (Intel Xeon).", "r²SCAN+U+rVV10 single point, 37 runs (spin-polarised): from 1.8 min (27 atoms, 9 k-points) to 27 min (27 atoms, 32 k-points) on 16 vCPUs, summing to 7.6 h.", "r²SCAN+U+rVV10 single point, 53 runs (spin-polarised): from 7.3 min (36 atoms, 24 k-points) to 46 min (45 atoms, 24 k-points) on 32 vCPUs, summing to 13 h.", "r²SCAN+U+rVV10 single point, with its SCF unconverged, 53 runs (spin-polarised): from 8.7 min (36 atoms, 16 k-points) to 28 min (45 atoms, 16 k-points) on 16 vCPUs, summing to 14 h.", "PBEsol+U single point, 4 runs (9 atoms, spin-polarised): from 4 s (3×3×3 k-mesh, light settings) to 15 s (48 k-points) on 4 vCPUs (AMD EPYC), summing to 31 s.", "PBEsol+U search for the lowest filling of the orbitals, 2 runs (9 atoms, 2×2×2 k-mesh, spin-polarised, light settings): 3 to 36 s each on 4 vCPUs (AMD EPYC).", "PBEsol+U relaxation (9 atoms, 48 k-points, spin-polarised, 8 steps): 45 s on 4 vCPUs (AMD EPYC).", "PBEsol+U relaxation (9 atoms, 5×5×5 k-mesh, spin-polarised, 2 steps): 9 s on 16 vCPUs (AMD EPYC).", "PBEsol+U single point with band energies (9 atoms, 5×5×5 k-mesh, bands at 64 k-points, spin-polarised): 8 s on 16 vCPUs (AMD EPYC).", "PBEsol+U single point with band energies (9 atoms, 5×5×5 k-mesh, bands at 15 k-points, spin-polarised): 15 s on 4 vCPUs (AMD EPYC).", "PBEsol+U DFPT permittivity and Born charges with their ground state (9 atoms, 72 k-points, 288-point k-mesh for the field's response in a reduced basis, 800-point k-mesh for the sum of the electric susceptibility, spin-polarised): 1.9 min on 16 vCPUs (AMD EPYC).", "phono3py and FourPhonon, phonon Boltzmann transport with three-phonon scattering and randomly sampled four-phonon processes, after a fit of force constants to given forces (9 atoms, 1,134 three-phonon q-points): 2.2 min on 16 vCPUs (AMD EPYC).", "Together these used 761 vCPU-hours."]}}